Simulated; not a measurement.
{"formula": "Bi2ZnCrO6", "space_group": "P1", "property": "refractive index and optical absorption", "method": {"name": "r²SCAN+U by independent particles, moved to HSE06's gap, without excitons, local fields, phonons or spin–orbit coupling", "program": "dft", "known_error": "We have no test on magnets, and in our tests on 54 other crystals with direct gaps over 1.2 eV, it missed the refractive index measured below the gap by 3% on average."}, "notes": ["The onsets share the error of HSE06's gap. In our tests on 44 magnetic insulators of 3d metals, HSE06 missed the measured gap, mostly an edge of absorption, by 0.7 eV on average, and was usually too wide.", "Coordinates of k are in the reciprocal axes of the conventional cell.", "The remaining notes are on the crystal's structure and ground state.", "r²SCAN+U can choose the wrong magnetic order, or give one to a crystal that really has none.", "With a U, an order of the d orbitals can distort a crystal far more than it really does."], "caution": "Some of these results are doubtful; see the notes after them.", "values": {"refractive_index_at_long_wavelengths": 2.42, "electronic_permittivity": 5.83, "refractive_index_at_589_nm": 2.64, "refractive_index_at_589_nm_by_polarisation": {"at 23° from b": 2.53, "at 57° from c": 2.57, "at 31° from a": 2.8}, "birefringence_at_long_wavelengths": 0.167, "birefringence_at_589_nm": 0.276, "abbe_number": null, "onset_of_direct_absorption_at_1_per_μm_eV": 2.21, "onset_above_band_gap_eV": 0.31, "onset_of_direct_absorption_at_10_per_μm_eV": 3.14, "direct_absorption_at_589_nm_per_μm": 0, "efficiency_of_an_ideal_solar_cell_0.5_μm_thick_by_direct_absorption_percent": 14.9}, "structure": {"cell": {"a": 5.391, "b": 5.468, "c": 5.691, "alpha": 117.17, "beta": 117.55, "gamma": 90.11}, "sites": [["Bi", "1a", 0, 0, 0], ["Bi", "1a", 0.4728, 0.501, 0.971], ["Zn", "1a", 0.723, 0.1921, 0.4595], ["Cr", "1a", 0.1701, 0.6426, 0.3863], ["O", "1a", 0.3279, 0.8287, 0.7936], ["O", "1a", 0.3781, 0.3447, 0.389], ["O", "1a", 0.4111, 0.8259, 0.3299], ["O", "1a", 0.8534, 0.3712, 0.2764], ["O", "1a", 0.8893, 0.8638, 0.2877], ["O", "1a", 0.9951, 0.3651, 0.8997]], "relaxed_in": "r²SCAN+U (U = 1 eV on Cr)", "starting_structure": "a calculated one from the Alexandria database"}, "ground_state": {"method": "r²SCAN+U", "program": "dft", "energy_above_hull_meV_per_atom": 86, "magnetic_order": "ferromagnetic"}, "notes_on_the_results": {"notes": ["Every transition is moved up by 1.32 eV, which makes the least direct gap 2.21 eV, as in HSE06. The band gap in HSE06 is 1.90 eV, and without phonons nothing is absorbed between the two.", "The transition across r²SCAN+U's least direct gap, at the zone-boundary point k = (0.5, 0.5, −0.5), is weak: its Kane energy 2|p|²/m is 0.01 eV, as a mean over polarisations. The first transition at that point whose mean Kane energy is 1 eV or more lies 2.44 eV higher.", "Some polarisation reaches 1 per μm at 2.21 eV, and at 2.30 eV all of them do, a spread of 0.10 eV. The first polarisation lies at 14° from a and the last at 19° from b, 85° apart.", "Up to 9 eV, the mean ε₂, smoothed by 0.1 eV, has peaks of 1.3 at 2.4 eV, 1.6 at 3.4 eV and 8.1 at 6.4 eV.", "The mean index doesn't rise from 656 nm to 486, where it is 2.56 and 2.52, so it has no Abbe number.", "Sunlight (AM1.5G) offers 16.9 mA/cm² above the band gap of 1.90 eV, of which a film 500 nm thick on a mirror, with no reflection at its front, absorbs 10.2 by direct transitions. With only the radiative loss of a perfect absorber with that gap, a film's efficiency would be 14.9%. With so indirect a gap a real film also absorbs with a phonon's help, as silicon does, and could be far more efficient. That is as uncertain as the absorption near the edge.", "The shift exceeds the gap that it corrects, so the strength of the absorption near the edge is uncertain. Where that absorption is strong, the index is uncertain too, even at long wavelengths. In a magnet one shift for all transitions is crude, and those within an ion's own shell, which colour many such crystals, are missing. If p, d or f levels of Bi form a band edge, spin–orbit coupling mixes them, which can brighten a weak or forbidden transition, though not one that parity forbids, and can shrink the spread between polarisations.", "The remaining notes are on the crystal's structure and ground state.", "The crystal's relaxation began in space group R3 with 10 atoms in the primitive cell, and didn't keep that symmetry.", "In our tests on oxides of tetravalent or pentavalent Cr, so narrow a gap in r²SCAN with a U was typically a quarter of HSE06's. So it may be several times too narrow, though the only one that we could set against measurement was too wide."]}, "run_times": {"this_property": ["HSE06 single point with band energies (10 atoms, 4×4×4 k-mesh, bands at 3 k-points, spin-polarised): 39 s on 16 vCPUs (AMD EPYC).", "r²SCAN+U single point with independent-particle optics (10 atoms, 7×7×7 k-mesh, 81 bands, k·p interpolation between the k-points, spin-polarised): 74 s on 16 vCPUs (AMD EPYC).", "r²SCAN+U single point with independent-particle optics (10 atoms, 7×7×7 k-mesh, 1 k-point for the optics, 19 empty bands, spin-polarised): 64 s on 16 vCPUs (AMD EPYC).", "Together these used 47 vCPU-minutes."]}}